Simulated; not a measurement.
{"formula": "Zn2GaTaN4", "space_group": "Pmn2_1", "property": "piezoelectric response", "method": {"name": "r²SCAN, from the Berry phases and stresses of strained cells, the Born charges and the vibrations at Γ, at 0 K", "program": "dft", "known_error": "In our tests of r²SCAN on three crystals like wurtzite, d₃₃ was 2 to 20% from the measured one, and a soft crystal's coefficients, or those whose electrons' and atoms' parts largely cancel, can be much further off."}, "notes": ["The coefficients are the independent ones of one domain, in Voigt's notation, with x along a and y in the plane of a and b. e is for a held strain, and d for a free crystal. Both change sign in the inverted crystal.", "The values leave out spin–orbit coupling.", "The remaining notes are on the crystal's structure and ground state.", "The gap in r²SCAN is typically 20 to 30% too narrow, by our tests."], "structure": {"cell": {"a": 6.546, "b": 5.661, "c": 5.277}, "sites": [["Zn", "4b", 0.2498, 0.1685, 0], ["Ga", "2a", 0, 0.6732, -0.0002], ["Ta", "2a", 0, 0.3335, 0.5006], ["N", "2a", 0, 0.3498, 0.134], ["N", "2a", 0, 0.6536, 0.6306], ["N", "4b", 0.2503, 0.1735, 0.6117]], "relaxed_in": "r²SCAN", "starting_structure": "a calculated one from the Alexandria database"}, "values": {"largest_longitudinal_e_C_per_m2": 0.78, "largest_longitudinal_d_pC_per_N": 4.4, "largest_shear_d_pC_per_N": 5.8, "size_of_hydrostatic_d_pC_per_N": 0.5, "largest_longitudinal_g_mV_m_per_N": 37.4, "largest_thickness_coupling_k2_percent": 1.9, "largest_shear_thickness_coupling_k2_percent": 2.4, "largest_clamped_film_e31f_C_per_m2": 0.62, "largest_harvesting_figure_GPa": 3.4, "e_C_per_m2": {"e15": 0.11, "e24": 0.27, "e31": 0.3, "e32": 0.28, "e33": -0.78}, "d_pC_per_N": {"d15": 1.6, "d24": 4.1, "d31": 1.9, "d32": 2.0, "d33": -4.4}, "elastic_constants_GPa": {"C11": 295, "C12": 129, "C13": 116, "C22": 268, "C23": 112, "C33": 279, "C44": 65.2, "C55": 67.9, "C66": 69.0}}, "ground_state": {"method": "r²SCAN", "program": "dft", "energy_above_hull_meV_per_atom": 2, "magnetic_order": "none"}, "notes_on_the_results": {"notes": ["The longitudinal e is largest in size along c, at −0.78 C/m². Of that, +1.17 comes from the electrons with the atoms held, and −1.95 from the atoms' shifts.", "A plate's most nearly longitudinal thickness vibration has a coupling k² of up to 1.9%, with the plate's normal along c. Along it, the static permittivity with the cell held is 12.6, and the stiffness against stretching is 279 GPa. A shear thickness vibration's k² is up to 2.4%, with the normal along (x, y, z) = (0.00, 0.54, 0.84). Its motion is along (x, y, z) = (0.00, 0.87, −0.50), with an e of 0.45 C/m² in size and a stiffness at zero field of 77.6 GPa. The static permittivity along that normal is 11.9.", "In a film that its substrate holds in the plane, the transverse coefficient e₃₁,f, which is the charge on its faces for a stretch in the plane, is up to 0.62 C/m² in size, with the film's normal along c. With that normal, e₃₁,f is +0.62 C/m² for a stretch along (x, y, z) = (1.00, 0.00, 0.00), against +0.59 for one across that. Of the +0.62, −1.06 comes from the electrons with the atoms held, and +1.68 from the atoms' shifts. The harvesting figure e₃₁,f²/ε is up to 3.4 GPa, with the normal along c, where the film's relative permittivity is 12.9.", "In size, the largest longitudinal d is 4.4 pC/N, along c. The largest voltage coefficient g of a plate with electrodes on its faces, which is d over the free crystal's permittivity, both along its normal, is 37.4 mV m/N, along c. The largest shear coefficient of any cut is 5.8 pC/N in size, with the field along (x, y, z) = (0.00, 0.52, 0.85), and the shear in a plane that contains the field. The hydrostatic coefficient, which is the polarisation that an equal pressure on all sides gives, is 0.5 pC/N in size. For a field along the polar axis, in whichever sense gives the larger result, the least of the three principal strain coefficients is −2.0 pC/N."]}, "run_times": {"this_property": ["r²SCAN DFPT Γ-point phonons, permittivity and Born charges with their ground state (16 atoms, 48 k-points, further k-points of its own for the field's response): 40 s on 16 vCPUs (AMD EPYC).", "r²SCAN single point with Berry-phase polarisation, 7 runs (16 atoms, 100 k-points): 21 to 28 s each on 4 vCPUs (AMD EPYC), summing to 2.9 min.", "Together these used 22 vCPU-minutes."]}}